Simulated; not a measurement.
{"formula": "Pr2CuO4", "space_group": "Cmce", "property": "dielectric response", "method": {"name": "r²SCAN finite displacements for the vibrations and the Born charges, by forces and Berry phases, and HSE06 perturbation theory for the electronic permittivity, at 0 K, in its magnetic order", "program": "our DFT code", "known_error": "In our tests of this method on magnetic insulators in which HSE06 gave a value, most of them with a U, the electronic permittivity was typically 5% from the measured one (12 crystals, whose mean errors reached 10%), and the static one typically 7% (15, many measured at room temperature, whose mean errors reached 21%), but no tested crystal had 4f in the core."}, "notes": ["Perturbation theory here doesn't take r²SCAN with spin, so the electronic permittivity is HSE06's, on the same structure.", "The indices and the reflectance, at normal incidence, hold well below the gap and above the vibrations, and the polarisability is by Clausius and Mossotti's relation. A single permittivity is a mean over directions, and the single index and the reflectance follow from the mean electronic permittivity. The principal indices are listed lowest first, and the birefringence is their spread.", "Tensors have x along a and y in the plane of a and b, and a Born tensor is that of the atom at its site's listed position, with a row for each direction of the field. An element's sites are numbered in the structure's order.", "The listed frequencies are harmonic, at Γ and transverse, with each degenerate set given once. Stability away from Γ wasn't calculated.", "The remaining notes are on the crystal's structure and ground state.", "A real form can lie above another if it is made at high pressure or temperature. DFT can also misrank two forms, as r²SCAN puts rutile above anatase, and hcp Co above bcc.", "Pr is calculated as trivalent, with its 4f electrons held in the core, so their moment and levels are left out. Its PAW file is pslibrary's, regenerated with an added f projector that was set by agreement with VASP.", "Pr's filled 4f level can really lie above the anions' bands, and narrow the gap greatly.", "r²SCAN can choose the wrong magnetic order, or give one to a crystal that really has none."], "caution": "Some of these results are doubtful; see the notes after them.", "values": {"static_permittivity": 44.5, "electronic_permittivity": 4.75, "ionic_permittivity": 39.8, "refractive_index": 2.18, "principal_refractive_indices": [2.163, 2.164, 2.208], "birefringence": 0.046, "reflectance_below_the_gap": 0.137, "electronic_polarisability_Å3_per_formula_unit": 12.4, "static_permittivity_tensor": [[93.5, 0, 0], [0, 21.5, 0], [0, 0, 18.5]], "electronic_permittivity_tensor": [[4.68, 0, 0], [0, 4.68, 0], [0, 0, 4.88]], "born_charges_e": [{"site": "Pr", "mean": 4.04, "tensor": [[3.66, 0, 0], [0, 4.59, -0.21], [0, -0.09, 3.87]]}, {"site": "Cu", "mean": 1.85, "tensor": [[1.87, 0, 0], [0, 1.46, 0.02], [0, -0.12, 2.23]]}, {"site": "O1", "mean": -2.31, "tensor": [[-2.21, 0, 0.31], [0, -2.24, 0], [0.26, 0, -2.47]]}, {"site": "O2", "mean": -2.66, "tensor": [[-2.38, 0, 0], [0, -3.08, 0.39], [0, 0.34, -2.51]]}], "infrared_active_frequencies_cm-1": [70, 115, 144, 155, 160, 164, 170, 234, 247, 332, 346, 358, 386, 412, 494, 672, 687], "permittivity_that_each_adds": [28.6, 0.1, 0.0, 0.54, 0.11, 0.37, 0.37, 2.85, 5.13, 0.16, 0.54, 0.03, 0.48, 0.07, 0.18, 0.14, 0.14], "other_optical_frequencies_cm-1": [71, 88, 103, 111, 140, 151, 154, 168, 182, 218, 221, 243, 254, 285, 302, 322, 333, 397, 446, 499, 506, 669], "highest_polar_longitudinal_frequency_cm-1": 731}, "measured": ["Measured on Pr2CuO4 (T' structure, body-centred tetragonal, I4/mmm): highest zone-centre phonon 505 cm⁻¹ (300 K, infrared reflectance)."], "structure": {"cell": {"a": 5.263, "b": 13.001, "c": 5.446}, "sites": [["Pr", "8f", 0, 0.1382, 0.4875], ["Cu", "4a", 0, 0, 0], ["O", "8e", 0.25, 0.4884, 0.25], ["O", "8f", 0, 0.1843, 0.0537]], "relaxed_in": "r²SCAN", "starting_structure": "a calculated one from the Materials Project"}, "ground_state": {"method": "r²SCAN", "program": "our DFT code", "energy_above_hull_meV_per_atom": 28, "magnetic_order_without_4f_moments": "antiferromagnetic"}, "notes_on_the_results": {"notes": ["Of the 39.8 that the ions add to the mean permittivity, 28.6 comes from the vibration at 70 cm⁻¹ (kinetic energy 91% O) and 5.13 from that at 247 cm⁻¹ (79% O and 13% Pr). The polar vibrations' mean frequency, weighted by what each adds and taken over inverse squares, is 81 cm⁻¹.", "The lowest optical vibration's kinetic energy is 91% O, and the highest one's 87% O and 13% Cu.", "Where the gap without exact exchange is narrow or closed, as it is here, HSE06's electronic permittivity can be far off.", "Whether it has a gap depends on its magnetic state, since it is a metal in at least one other that was tried.", "The structure's symmetry forbids piezoelectricity.", "For comparison, the crystal was relaxed again and calculated wholly in PBEsol, with a U of 7 eV on Cu. Its volume there is 0.9% smaller. Its gap on the k-mesh is then 1.43 eV. That gives a mean electronic permittivity of 6.08 and no firm static one, with the lowest vibration at 36 cm⁻¹. That relaxation, and any run in PBEsol with phonons or Berry phases, count in this record's times, but not in its values.", "The remaining notes are on the crystal's structure and ground state.", "The crystal lies 28 meV per atom above another structure of this formula, a measured one (COD 1539848) in space group I4/mmm.", "Without a U, the gap in r²SCAN of a compound with moments on an open d shell can be several times too narrow."]}, "run_times": {"this_property": ["Our DFT code, r²SCAN finite-difference Γ-point phonons with their ground state, 2 runs (14 atoms, spin-polarised): 18 min (120 k-points) and 34 min (480 k-points) on 16 vCPUs (Intel Xeon).", "Our DFT code, r²SCAN single point with Berry-phase polarisation, 14 runs (14 atoms, 7×7×7 k-mesh, spin-polarised): 24 to 96 s each on 16 vCPUs (Intel Xeon), summing to 13 min.", "Our DFT code, HSE06 single point (14 atoms, 48 k-points, spin-polarised): 3.1 min on 16 vCPUs (Intel Xeon).", "Our DFT code, HSE06 DFPT permittivity and Born charges with their ground state (14 atoms, 48 k-points, spin-polarised): 12 min on 32 vCPUs (Intel Xeon).", "Our DFT code, PBEsol+U single point, 4 runs (14 atoms, spin-polarised): from 16 s (36 k-points, light settings) to 38 s (75 k-points) on 4 vCPUs (Intel Xeon), summing to 1.9 min.", "Our DFT code, PBEsol+U single point (14 atoms, 200 k-points, spin-polarised): 23 s on 16 vCPUs (Intel Xeon).", "Our DFT code, PBEsol+U search for the lowest filling of the orbitals, 2 runs (14 atoms, 3×3×3 k-mesh, spin-polarised, light settings): 9 to 47 s each on 4 vCPUs (Intel Xeon).", "Our DFT code, PBEsol+U relaxation (14 atoms, 75 k-points, spin-polarised, 7 steps): 95 s on 16 vCPUs (Intel Xeon).", "Our DFT code, PBEsol+U single point with band energies, 2 runs (14 atoms, 200 k-points, spin-polarised): 24 s (bands at 15 k-points) and 25 s (bands at 88 k-points) on 16 vCPUs (Intel Xeon).", "Our DFT code, PBEsol+U DFPT Γ-point phonons, permittivity and Born charges with their ground state (14 atoms, 96 k-points, 8×8×8 k-mesh for the field's response in a reduced basis, spin-polarised): 5.8 min on 32 vCPUs (Intel Xeon).", "Together these used 28 vCPU-hours."]}}